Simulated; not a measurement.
{"series": "Responses to fields and strains: Hf0.5Zr0.5O2 with n Si on cation sites, in a cell of 32 formula units, as a (111) film at +2% strain", "what_changes": "the number n", "about": "These values are gathered from the members' own records, and the series may have further members that aren't given here. A pair of members is compared in the methods that have both. The methods disagree on it if two put it in opposite orders, each by more than any stated margin, and it's otherwise too close to tell if one is within that margin. Signs are counted likewise. A percentage is null where the mean size is within the margin. Agreement between methods doesn't show that they're right.", "quantities": [{"quantity": "the monoclinic phase's static permittivity normal to the film, with its long axis (when stress-free) at about 55° to the film's normal, its twofold axis at about 55° to the film's normal and the normal within its obtuse angle", "methods_and_checks": ["DFT, for one domain at 0 K, from structures that the learned potential PET-MAD proposed. Each functional has its own relaxations. Against measurements, the static permittivity of stress-free cells in r²SCAN+rVV10 had errors of −31 to +145% (8 values) in HfO2 and its alloys and −11 to +27% (6 values) in ZrO2 and its alloys."], "members": [{"member": "n = 0 (Hf16Zr16O64)", "r²SCAN+rVV10": 20.5, "r²SCAN": 20.9, "PBEsol": 21.3, "LDA": 20.2}, {"member": "n = 2 (Hf15Zr15Si2O64)", "r²SCAN+rVV10": 19.8, "r²SCAN": 20.1, "PBEsol": 21.0, "LDA": 20.0}], "agreement": {"margin": 0.2, "all methods": {"on_each_member's_sign": {"agree": 2, "disagree": 0}, "on_each_pair's_order": {"agree": 0, "disagree": 0, "too_close_to_tell": 1}}, "r²SCAN against r²SCAN+rVV10": {"on_each_member's_sign": {"agree": 2, "disagree": 0}, "on_each_pair's_order": {"agree": 1, "disagree": 0}, "mean_difference": 0.35, "mean_absolute_difference_as_percent_of_the_mean_size": 1.7, "mean_absolute_difference_in_changes_between_members_as_percent_of_their_mean_size": 14.3}, "PBEsol against r²SCAN+rVV10": {"on_each_member's_sign": {"agree": 2, "disagree": 0}, "on_each_pair's_order": {"agree": 1, "disagree": 0}, "mean_difference": 1.0, "mean_absolute_difference_as_percent_of_the_mean_size": 5.0, "mean_absolute_difference_in_changes_between_members_as_percent_of_their_mean_size": 57.1}, "LDA against r²SCAN+rVV10": {"on_each_member's_sign": {"agree": 2, "disagree": 0}, "on_each_pair's_order": {"agree": 0, "disagree": 0, "too_close_to_tell": 1}, "mean_difference": -0.05, "mean_absolute_difference_as_percent_of_the_mean_size": 1.2, "mean_absolute_difference_in_changes_between_members_as_percent_of_their_mean_size": 71.4}}}]}